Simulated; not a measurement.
{"formula": "Tm2In", "space_group": "P6_3/mmc", "property": "orbital make-up of the electronic states", "method": {"name": "r²SCAN, with Löwdin's projections of the states", "program": "our DFT code", "known_error": "In our tests on 61 crystals, our DFT code and VASP agreed within 0.05 eV on a centre and 1 point on a share nine times in ten, but another choice of orbitals often changes a share by 10 to 60% of itself, and typically moves a centre by 0.1 eV, or by 0.3 for an early metal's d and 0.7 for a metal's p."}, "notes": ["Our DFT code projects the states on free atoms' orbitals, made orthogonal by Löwdin's method, and our own script averages over energy, so counts and shares are approximate.", "A shell's centre is the mean energy of the middle 80% of its filled states, over all its element's atoms, and its marks are the means around their 10% and 90% points. Its count includes its share of the bonds, so a formally empty shell has one too.", "Energies are from the Fermi level, and states are counted down to −17 eV. A shell may have gaps between its marks, so its centre is a mean and needn't be a level. Weight in a distant band can pull a mark far out, and the centre too.", "Densities of states are of both spins, and are converged to about 5%, except beside narrow peaks and in dips. Those at the Fermi level are averaged over about 0.1 eV, so beside a steep edge they take in its tail.", "The rest of the states lies in shells that aren't named, such as most elements' outer s, or in no orbital, as between the atoms. Most metals' empty p shells aren't projected on, so their neighbours' counts and shares take in part of that weight.", "The d shell of Tm is wide enough to take in part of the neighbours' states, so its weight in the filled states and at the Fermi level can be too high.", "These states are calculated without spin–orbit coupling, which would split In 5p.", "The remaining notes are on the crystal's structure and ground state.", "Tm is calculated as trivalent, with its 4f electrons held in the core, so their moment and levels are left out. Its PAW file is pslibrary's, regenerated with an added f projector that was set by agreement with VASP."], "caution": "The crystal's structure or ground state is in some doubt; see the notes after the results.", "values": {"filled_shells": {"Tm 5d": {"electrons_per_atom": 2.0, "centre_eV": -1.68, "lower_mark_eV": -4.9, "upper_mark_eV": -0.2}, "In 5s": {"electrons_per_atom": 1.1, "centre_eV": -5.96, "lower_mark_eV": -7.0, "upper_mark_eV": -3.9}, "In 5p": {"electrons_per_atom": 2.6, "centre_eV": -1.97, "lower_mark_eV": -4.0, "upper_mark_eV": -0.8}}, "states_at_the_fermi_level_per_eV_per_atom": 0.96, "mean_states_per_eV_per_atom_in_ranges_from_the_fermi_level": {"−1.5 to 0 eV": 0.75, "−0.3 to 0 eV": 0.74, "0 to 0.3 eV": 0.92, "0 to 1.5 eV": 0.84}, "shares_at_the_fermi_level_percent": {"Tm 5d": 85, "In 5p": 8, "the rest": 6}, "states_at_the_fermi_level_per_eV_per_atom_of_its_element": {"Tm 5d": 1.23, "In 5s": 0.012, "In 5p": 0.24}}, "structure": {"cell": {"a": 5.282, "c": 6.619}, "sites": [["Tm", "2a", 0, 0, 0], ["Tm", "2c", "1/3", "2/3", 0.25], ["In", "2d", "1/3", "2/3", 0.75]], "relaxed_in": "r²SCAN", "starting_structure": "a measured one from the Crystallography Open Database"}, "ground_state": {"method": "r²SCAN", "program": "our DFT code", "energy_above_hull_meV_per_atom": 0, "magnetic_order_without_4f_moments": "ferromagnetic", "kind_of_order_is_decided_in_this_method": false}, "notes_on_the_results": {"notes": ["Within 1.5 eV of the Fermi level the density of states, per eV and atom and averaged over about 0.1 eV, is highest (1.50) at −1.10 eV. It stays above half of that from −1.33 to −0.88 eV. Within 1.5 eV of the Fermi level it is lowest (0.34) at −0.45 eV.", "The remaining notes are on the crystal's structure and ground state.", "The magnetic order is undecided, since the lowest states are too close to rank with confidence. DFT often gives a metal weak moments, outside its 4f shells, that the real one lacks, so this one's may not be real."]}, "run_times": {"this_property": ["Our DFT code, r²SCAN single point with density of states (6 atoms, 384 k-points, 1,960-point k-mesh for the density of states, spin-polarised): 19 s on 16 vCPUs (AMD EPYC)."]}}